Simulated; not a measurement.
{"formula": "Ba2SrAs4", "space_group": "Fdd2", "property": "point defect", "of": {"defect": "Se on As's site", "site": ["As", "16b", 0.0943, 0.3287, 0.9967]}, "method": {"name": "HSE06 supercell at one k-point, with the atoms held where r²SCAN+rVV10 left them after a search in PBEsol, and corrected for its size", "program": "VASP 6.6.1, with our DFT code for the band gap and the permittivities, and pydefect 0.10.1 for the correction"}, "notes": ["Charges from +1 to −1 were calculated, in a supercell of 56 atoms whose images lie 12.2 Å apart. There, at one mean-value k-point, away from Γ, VASP relaxed eleven defect structures with PBEsol, and then, with r²SCAN+rVV10, the best at each charge that the defect held. A relaxation stops, often at its first step in the second functional, once it is predicted to gain under 4 meV more in the first or 8 meV in the second, and that gain is counted. One that runs out of steps may have up to 50 meV left. The size correction (after Kumagai and Oba) uses a static permittivity of 13.5 to 18.7 by axis. Of two sites it is on the one that is lowest at a charge of +1, by 0.79 eV in PBEsol. Its other charges were started only there, and on another site its levels may differ.", "Only the nearest neighbours are listed, so longer bonds may be left out."], "caution": "Some of these results are doubtful; see the notes after them.", "structure": {"cell": {"a": 15.409, "b": 18.753, "c": 6.078}, "sites": [["Ba", "16b", -0.0008, 0.168, 0], ["Sr", "8a", 0, 0, 0.5172], ["As", "16b", 0.0819, 0, 0.0145], ["As", "16b", 0.0943, 0.3287, 0.9967]], "relaxed_in": "r²SCAN+rVV10", "starting_structure": "a calculated one, made by putting other elements into a structure from the Materials Project or the Crystallography Open Database and relaxing it with the learned potential PET-OMat"}, "values": {"host_band_gap_eV": 1.18, "stable_charges": [1, 0, -1], "transition_levels": [{"charges": "+1/0", "above_valence_band_eV": 0.54, "below_conduction_band_eV": 0.64}, {"charges": "0/-1", "above_valence_band_eV": 0.74, "below_conduction_band_eV": 0.44}]}, "ground_state": {"method": "r²SCAN+rVV10", "program": "our DFT code", "energy_above_hull_meV_per_atom": 7, "magnetic_order": "none"}, "notes_on_the_results": {"notes": ["VASP then ran HSE06 on four of the defect's structures and on the perfect cell, with the atoms held. Those are the states that were stable in r²SCAN or might become so, and the hybrid hasn't tested any other charge. The valence-band top is the perfect cell's highest level, moved by r²SCAN's step from its k-point to the true top, and the gap of 1.2 eV is HSE06's by our DFT code.", "As the Fermi level rises through the gap, the defect's charge goes from +1 to 0, then −1. (+1/0) lies 0.54 eV above the valence-band top and 0.64 eV below the conduction-band bottom. (0/−1) lies 0.74 eV above the valence-band top and 0.44 eV below the conduction-band bottom.", "Counting from the valence-band top, the study from r²SCAN+rVV10's energies, in the same gap, has (+1/0) at 0.48 eV; (0/−1) at 0.76 eV.", "At a charge of +1, it has 1 As at 2.59 Å and 1 Sr at 3.15 Å, where As had 1 As at 2.47 Å and 1 Sr at 3.14 Å. At a charge of 0, with one unpaired electron and 44% of the atoms' spin on one As, it has 4 Ba at 3.20 to 3.45 Å, 2 Sr at 3.21 Å and 1 As at 3.20 Å, where As had 1 As at 2.47 Å, 1 Sr at 3.14 Å and 4 Ba at 3.32 to 3.38 Å, and lies 0.4 Å off the site. At a charge of −1, it has 2 Sr at 3.07 to 3.24 Å, 4 Ba at 3.12 to 3.51 Å and 1 As at 3.53 Å, where As had 1 As at 2.47 Å, 1 Sr at 3.14 Å and 3 Ba at 3.32 to 3.38 Å, and lies 0.6 Å off the site.", "Not every starting structure settled in the search for a distortion that traps an electron at a charge of +1, so a lower state at a charge of 0 may have been missed.", "The charge 0 is stable by only 0.10 eV, which is within this method's error, so it may not be stable at all.", "The remaining notes are on the crystal's structure and ground state.", "At its size, the gap in r²SCAN+rVV10 is typically 20 to 40% too narrow, by our tests, and can be under half the real one."], "on_the_method": {"known_error": "Twenty donors' levels were 0.13 eV from measured ones on average, but the eight deeper than 0.1 eV were 0.3 off and the worst 1.2."}}, "run_times": {"this_property": ["Our DFT code, r²SCAN single point, 2 runs (14 atoms): 17 s (24 k-points) and 42 s (96 k-points) on 4 vCPUs (AMD EPYC).", "Our DFT code, r²SCAN single point with band energies (14 atoms, 48 k-points, bands at 88 k-points): 30 s on 16 vCPUs (AMD EPYC).", "Our DFT code, r²SCAN single point with band energies (14 atoms, 48 k-points, bands at 4 k-points): 28 s on 4 vCPUs (AMD EPYC).", "Our DFT code, HSE06 single point with band energies (14 atoms, 45 k-points, bands at 2 k-points): 4.7 min on 16 vCPUs (AMD EPYC).", "Our DFT code, r²SCAN single point with band energies (14 atoms, 75 k-points, bands at 4 k-points): 45 s on 4 vCPUs (Intel Xeon).", "Our DFT code, r²SCAN DFPT Γ-point phonons, permittivity and Born charges with their ground state (14 atoms, 48 k-points, further k-points of its own for the field's response): 2.4 min on 16 vCPUs (AMD EPYC).", "pydefect, finite-size charge corrections, 25 runs: 1 to 3 s each on 4 vCPUs, summing to 61 s.", "Its runs, timed or not, include those on the perfect crystal, and the semilocal search for the defect's structures."]}}